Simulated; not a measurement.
{"material": "amorphous SiO₂/largely crystalline HfO₂ with an oxide layer of 75% Na and 25% Ti", "family": "dipole layers between amorphous silica and largely crystalline hafnia", "design": {"dopant": "Ti", "codopant": "Na", "share": 75}, "added_cations_1e14_per_cm2": {"Na": 5.44, "Ti": 1.81}, "method": "Learned potentials made this structure. NEP89 quenched the two films, and PET-MAD relaxed them, and then, with every mass set to 25 u, melted the middle of the stack at 5000 K, held it at 3200 K for 4.5 ps, cooled it to 1400 K in 9 ps and then to 100 K, and relaxed it. r²SCAN at 500 eV (PAW, Γ point, dipole correction) then relaxed it for up to 12 steps, towards 0.12 eV/Å. Atoms tagged 0 stayed where the potentials put them, and those tagged 2 moved as one body. The undoped stacks' and crystalline oxides' values were calculated beforehand in the DFT code, with the same PAW files. A threshold shift is the vacuum step of a blank, which is the same stack with a layer of HfO₂, less this stack's.", "check_against_measurements": "This method missed its check: for six elements, differences between mean shifts were 0.32 V off, where 0.25 was allowed and predicting no change gives 0.44. That supports a large change's direction, and not its size. The other quantities are unchecked. No measured shift was compared for Na. Measured with Ti alone, in other stacks: about +0.25 V for 1 nm of its oxide (Maeng et al., Applied Physics Letters 96, 082905, 2010).", "limits": "There is no silicon channel, gate metal or fixed charge, and the layer was put at the interface by hand. The potentials have no explicit long-range electrostatics. PET-MAD's energies favour large dipoles more than r²SCAN's do, so it probably exaggerates differences between layers. The slab's free faces can set its gap. The melt's height is fixed by an assumed volume for each oxide, which the added thickness mostly repeats.", "note": "This is one small glass. Its step scatters from glass to glass by 0.6 to 1.2 V, depending on the layer, so only the mean of many is a prediction. A state's shares are as the DFT code divides it among the atoms, and another division would give other shares.", "zero_of_the_shifts": "The blank only adds HfO₂ to HfO₂, which should shift nothing, yet its vacuum step lies 0.26 ± 0.05 V from that of the stack with no layer, for an unknown cause. So the zero of these shifts is unsure by about that much, and those from the blank were mostly more negative than the measured ones.", "threshold_shift_of_all_cells_V": {"mean": -1.309, "standard_error": 0.075, "cells": 128, "mean_from_the_stack_with_no_layer": -1.045}, "r2SCAN": {"vacuum_step_hafnia_less_silica_eV": 1.569, "slab_gap_eV": 2.883, "highest_filled_state_shares": {"Si": 0.0, "O": 0.95, "Hf": 0.05, "Na": 0.0, "Ti": 0.0}, "lowest_empty_state_shares": {"Si": 0.01, "O": 0.21, "Hf": 0.04, "Na": 0.0, "Ti": 0.74}, "threshold_shift_V": -1.966, "largest_force_left_eV_per_angstrom": 0.068, "dopants": {"Na": {"effective_coordination_number": 4.54, "oxygen_bond_angstrom": 2.378, "share_of_its_oxygens_on_Si": 0.64, "share_of_its_oxygens_on_Hf": 0.68}, "Ti": {"effective_coordination_number": 4.41, "oxygen_bond_angstrom": 1.879, "share_of_its_oxygens_on_Si": 0.3, "share_of_its_oxygens_on_Hf": 0.8}}, "Si_O_Si_bridges": 38, "oxygens_on_one_Si": 20, "O_O_bonds": 0}, "structure_from_the_learned_potentials": {"cell_angstrom": [10.5, 10.5, 29.0], "elements": "Si O O Si Si Si Si O O Si Si O Si O O O O O O Si O O Si O O O O Si O Si O Si O O O O O O Si O O O Si O Si O Si Si O Si O Si Si O O Si O O O O O O O Si O Si O O O O O O O O O O Hf O O O O O O Hf Hf O Hf Hf Hf Hf O Hf O O Hf Hf Hf O O O O O O Hf Hf O O O O O O O Hf O O Hf O O O O O Hf O Hf O O O O O O O Hf O Hf O Hf Hf O O O Hf O Hf Hf Na Ti Na O O O Na Na Na O Ti O O O Na", "tags": "111001111100101010001101100110101000101010111000011100101001101101110101111211211211111112111211211121221121112122111221211122121221121121112211111111111111111", "positions_angstrom": [[2.22, 7.645, 18.249], [4.214, 4.255, 10.717], [3.812, 7.876, 11.667], [3.596, 3.694, 6.502], [5.059, 10.08, 8.322], [7.277, 5.68, 13.046], [0.516, 4.699, 10.093], [10.047, 5.311, 18.972], [1.729, 8.123, 16.73], [3.704, 7.556, 13.32], [6.963, 6.134, 8.09], [6.933, 4.547, 8.38], [0.457, 10.241, 11.24], [4.485, 0.013, 5.112], [8.624, 5.254, 12.114], [4.47, 0.942, 7.626], [1.813, 0.586, 11.856], [0.477, 1.61, 7.769], [4.698, 9.013, 7.175], [1.615, 8.083, 6.961], [6.523, 4.441, 13.671], [9.99, 5.648, 9.22], [4.222, 6.594, 6.455], [10.18, 3.577, 10.922], [7.599, 3.34, 10.768], [10.227, 4.294, 7.112], [6.672, 10.283, 8.489], [4.693, 9.185, 11.203], [3.861, 2.241, 12.687], [5.058, 1.201, 6.109], [1.674, 2.999, 14.585], [3.952, 9.093, 5.711], [10.381, 0.107, 9.724], [4.401, 7.62, 5.175], [2.312, 8.982, 5.752], [0.42, 6.954, 6.889], [3.361, 6.002, 13.672], [8.428, 6.353, 7.387], [4.268, 3.122, 9.472], [5.656, 6.439, 7.198], [0.859, 8.688, 11.287], [4.059, 3.789, 8.05], [3.141, 0.737, 12.82], [3.142, 2.216, 10.21], [7.12, 3.192, 9.251], [4.502, 2.638, 5.658], [7.608, 0.792, 7.59], [0.862, 3.185, 7.586], [8.03, 2.126, 8.461], [7.09, 7.553, 10.904], [2.5, 8.446, 13.963], [3.196, 3.22, 11.557], [9.959, 5.845, 7.628], [2.048, 3.235, 6.486], [9.892, 0.127, 12.43], [10.395, 0.1, 8.023], [6.778, 7.069, 9.382], [1.39, 3.783, 9.013], [3.802, 5.15, 5.854], [4.302, 9.648, 9.683], [4.363, 10.332, 12.277], [8.996, 0.065, 7.161], [1.156, 5.936, 10.912], [7.1, 5.653, 16.842], [0.916, 9.347, 7.762], [8.814, 3.664, 11.814], [5.706, 2.426, 9.476], [8.645, 7.804, 11.133], [6.688, 1.162, 6.274], [1.958, 3.921, 12.205], [2.917, 7.122, 7.37], [6.419, 6.454, 11.884], [6.15, 6.756, 16.122], [1.619, 3.534, 19.334], [3.838, 8.063, 18.302], [6.886, 0.283, 23.888], [1.739, 4.883, 14.112], [8.891, 8.029, 16.543], [8.816, 6.06, 22.248], [1.304, 8.267, 19.414], [9.111, 10.093, 18.838], [10.08, 4.019, 21.506], [6.315, 4.235, 16.861], [8.07, 8.354, 18.368], [10.308, 7.156, 11.955], [0.922, 2.474, 17.064], [4.368, 10.129, 17.963], [9.621, 6.652, 15.237], [0.372, 2.388, 20.569], [5.414, 5.86, 22.757], [4.511, 4.986, 19.064], [5.736, 2.208, 20.964], [7.475, 9.827, 14.596], [3.727, 9.451, 22.716], [5.302, 6.826, 19.436], [10.484, 5.987, 20.893], [7.753, 7.638, 21.542], [1.004, 0.613, 19.555], [3.428, 3.791, 16.562], [6.387, 9.472, 17.501], [6.798, 4.861, 23.732], [2.334, 0.204, 17.141], [0.518, 7.56, 22.012], [5.646, 9.902, 22.697], [0.904, 4.615, 17.783], [6.676, 8.334, 19.878], [7.56, 2.726, 21.798], [9.228, 7.68, 20.01], [8.544, 5.25, 16.236], [6.466, 6.002, 20.977], [2.138, 2.523, 21.632], [7.239, 6.314, 18.328], [2.89, 0.594, 21.46], [6.212, 7.93, 22.868], [4.196, 9.331, 15.964], [9.402, 9.97, 14.267], [4.171, 2.542, 19.704], [6.532, 0.315, 21.08], [4.772, 4.146, 21.734], [6.623, 2.341, 18.934], [3.66, 6.591, 23.26], [3.133, 4.169, 20.601], [7.952, 6.726, 14.073], [0.29, 0.691, 17.645], [8.695, 9.317, 22.159], [10.039, 0.851, 21.603], [2.158, 6.037, 18.244], [9.051, 2.447, 23.837], [4.54, 1.476, 17.026], [1.987, 5.686, 21.225], [4.607, 1.337, 22.284], [2.643, 2.033, 16.022], [0.365, 10.346, 15.622], [8.328, 0.975, 22.718], [5.133, 7.985, 13.875], [10.42, 9.378, 20.792], [8.453, 4.102, 22.933], [9.422, 2.267, 19.047], [4.086, 7.29, 20.808], [3.844, 10.441, 19.832], [2.61, 7.718, 22.015], [1.605, 9.65, 21.764], [4.892, 3.294, 17.932], [6.105, 8.66, 15.46], [3.288, 6.333, 10.135], [2.316, 9.38, 15.556], [8.027, 4.356, 19.493], [8.721, 1.243, 16.797], [6.274, 8.934, 11.162], [8.769, 2.72, 13.07], [6.296, 2.405, 12.604], [8.035, 3.207, 15.225], [0.437, 2.198, 12.888], [10.079, 8.218, 13.826], [8.08, 1.245, 18.426], [0.161, 5.832, 13.489], [2.84, 0.6, 14.404], [0.748, 5.437, 15.875], [4.92, 5.094, 15.081]]}, "structure_after_r2SCAN": {"cell_angstrom": [10.5, 10.5, 29.0], "elements": "Si O O Si Si Si Si O O Si Si O Si O O O O O O Si O O Si O O O O Si O Si O Si O O O O O O Si O O O Si O Si O Si Si O Si O Si Si O O Si O O O O O O O Si O Si O O O O O O O O O O Hf O O O O O O Hf Hf O Hf Hf Hf Hf O Hf O O Hf Hf Hf O O O O O O Hf Hf O O O O O O O Hf O O Hf O O O O O Hf O Hf O O O O O O O Hf O Hf O Hf Hf O O O Hf O Hf Hf Na Ti Na O O O Na Na Na O Ti O O O Na", "tags": "111001111100101010001101100110101000101010111000011100101001101101110101111211211211111112111211211121221121112122111221211122121221121121112211111111111111111", "positions_angstrom": [[2.58, 7.528, 18.169], [4.195, 4.164, 10.684], [3.915, 7.804, 11.601], [3.596, 3.694, 6.502], [5.059, 10.08, 8.322], [7.34, 5.716, 13.016], [0.541, 4.689, 10.098], [10.456, 5.201, 18.814], [2.002, 8.042, 16.7], [3.84, 7.448, 13.245], [6.963, 6.134, 8.09], [6.933, 4.547, 8.38], [0.491, 10.203, 11.234], [4.485, 0.013, 5.112], [8.666, 5.267, 12.059], [4.47, 0.942, 7.626], [1.866, 0.54, 11.82], [0.477, 1.61, 7.769], [4.698, 9.013, 7.175], [1.615, 8.083, 6.961], [6.597, 4.471, 13.641], [10.037, 5.675, 9.219], [4.222, 6.594, 6.455], [10.138, 3.565, 10.831], [7.567, 3.351, 10.777], [10.227, 4.294, 7.112], [6.672, 10.283, 8.489], [4.751, 9.141, 11.167], [3.899, 2.172, 12.584], [5.058, 1.201, 6.109], [1.964, 2.973, 14.508], [3.952, 9.093, 5.711], [10.385, 0.107, 9.726], [4.401, 7.62, 5.175], [2.312, 8.982, 5.752], [0.42, 6.954, 6.889], [3.478, 5.88, 13.512], [8.428, 6.353, 7.387], [4.283, 3.058, 9.433], [5.656, 6.439, 7.198], [0.898, 8.652, 11.204], [4.059, 3.789, 8.05], [3.199, 0.669, 12.77], [3.151, 2.115, 10.1], [7.125, 3.193, 9.254], [4.502, 2.638, 5.658], [7.608, 0.792, 7.59], [0.862, 3.185, 7.586], [8.03, 2.126, 8.461], [7.147, 7.569, 10.864], [2.651, 8.331, 13.905], [3.166, 3.097, 11.464], [9.959, 5.845, 7.628], [2.048, 3.235, 6.486], [9.984, 0.059, 12.484], [10.395, 0.1, 8.023], [6.784, 7.092, 9.35], [1.39, 3.783, 9.013], [3.802, 5.15, 5.854], [4.312, 9.626, 9.669], [4.422, 10.261, 12.256], [8.996, 0.065, 7.161], [1.223, 5.909, 10.9], [7.326, 5.539, 16.723], [0.916, 9.347, 7.762], [8.826, 3.671, 11.78], [5.728, 2.392, 9.432], [8.705, 7.822, 11.048], [6.688, 1.162, 6.274], [1.889, 3.772, 12.057], [2.917, 7.122, 7.37], [6.49, 6.455, 11.827], [6.314, 6.634, 16.096], [1.981, 3.408, 19.215], [4.18, 7.975, 18.177], [7.254, 0.174, 23.766], [1.842, 4.82, 13.96], [9.118, 8.043, 16.342], [9.184, 5.951, 22.126], [1.682, 8.093, 19.374], [9.431, 9.994, 18.656], [10.448, 3.91, 21.384], [6.574, 4.109, 16.743], [8.392, 8.255, 18.26], [10.336, 7.133, 11.908], [1.179, 2.368, 16.942], [4.687, 10.03, 17.831], [9.828, 6.572, 15.14], [0.734, 2.288, 20.461], [5.782, 5.751, 22.635], [4.865, 4.868, 18.977], [6.102, 2.108, 20.859], [7.602, 9.767, 14.498], [4.094, 9.342, 22.594], [5.657, 6.712, 19.314], [10.859, 5.886, 20.766], [8.121, 7.529, 21.419], [1.36, 0.493, 19.447], [3.617, 3.705, 16.613], [6.661, 9.343, 17.37], [7.166, 4.752, 23.609], [2.626, 0.131, 17.054], [0.886, 7.452, 21.889], [6.014, 9.793, 22.575], [1.326, 4.498, 17.64], [7.029, 8.237, 19.748], [7.928, 2.617, 21.676], [9.583, 7.579, 19.869], [8.746, 5.166, 16.047], [6.834, 5.901, 20.836], [2.506, 2.414, 21.51], [7.594, 6.201, 18.19], [3.258, 0.486, 21.338], [6.58, 7.822, 22.746], [4.431, 9.244, 15.839], [9.546, 9.856, 14.343], [4.511, 2.409, 19.613], [6.9, 0.206, 20.958], [5.14, 4.038, 21.612], [6.96, 2.249, 18.813], [4.028, 6.482, 23.137], [3.488, 4.055, 20.509], [8.052, 6.775, 14.01], [0.602, 0.576, 17.581], [9.063, 9.208, 22.037], [10.407, 0.742, 21.481], [2.565, 5.926, 18.105], [9.419, 2.338, 23.715], [4.833, 1.389, 16.878], [2.355, 5.577, 21.103], [4.974, 1.228, 22.162], [2.907, 1.955, 15.953], [0.61, 10.192, 15.602], [8.696, 0.867, 22.596], [5.279, 7.809, 13.814], [10.789, 9.264, 20.711], [8.82, 3.994, 22.81], [9.778, 2.109, 18.899], [4.45, 7.183, 20.679], [4.214, 10.329, 19.707], [2.978, 7.61, 21.893], [1.973, 9.541, 21.642], [5.184, 3.167, 17.853], [6.322, 8.52, 15.354], [3.321, 6.263, 10.116], [2.542, 9.287, 15.505], [8.408, 4.268, 19.332], [8.937, 1.156, 16.613], [6.338, 8.95, 11.113], [8.822, 2.72, 13.029], [6.344, 2.422, 12.646], [8.156, 3.092, 15.179], [0.461, 2.125, 12.962], [10.238, 8.147, 13.738], [8.387, 1.153, 18.271], [0.21, 5.727, 13.39], [2.97, 0.518, 14.35], [0.996, 5.404, 15.75], [4.988, 5.067, 15.095]]}, "run_times": ["melt and quench of 2 cells with the learned potential PET-MAD, 64 runs (159 atoms): 2,550 to 6,234 s each on 4 vCPUs (AMD EPYC, Intel Xeon).", "r²SCAN relaxation, 128 runs (159 atoms): 99 to 938 s each on 16 vCPUs (AMD EPYC, Intel Xeon).", "HSE06 single point, 4 runs (159 atoms): 542 to 815 s each on 16 vCPUs (AMD EPYC, Intel Xeon)."]}